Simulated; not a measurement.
{"formula": "Ca2Sb2S5", "space_group": "P2_1/c", "property": "point defect", "of": {"defect": "interstitial Sb"}, "method": {"name": "HSE06 supercell at one k-point, with the atoms held where r²SCAN+rVV10 left them after a search in PBEsol, and corrected for its size", "program": "VASP 6.6.1, with our DFT code for the band gap and the permittivities, and pydefect 0.10.1 for the correction"}, "notes": ["Charges from +3 to −1 were calculated, in a supercell of 72 atoms whose images lie 11.4 Å apart. There, at one mean-value k-point, away from Γ, VASP relaxed 19 defect structures with PBEsol, and then, with r²SCAN+rVV10, the best at each charge that the defect held. A relaxation stops, often at its first step in the second functional, once it is predicted to gain under 4 meV more in the first or 8 meV in the second, and that gain is counted. One that runs out of steps may have up to 50 meV left. The size correction (after Kumagai and Oba) uses a static permittivity of 12.1 to 19.0 by axis.", "Each charge's spin was chosen at a k-point that splits degenerate levels, and in PBEsol unless another came close there, so a higher one may be the true one. Only its likeliest places were calculated, so a lower one may have been missed. Only the nearest neighbours are listed, so longer bonds may be left out.", "The remaining notes are on the crystal's structure and ground state.", "The gap in r²SCAN+rVV10 is typically 20 to 30% too narrow, by our tests."], "caution": "Some of these results are doubtful; see the notes after them.", "structure": {"cell": {"a": 15.04, "b": 5.689, "c": 11.33, "beta": 111.17}, "sites": [["Ca", "4e", 0.1059, 0.2211, 0.3068], ["Ca", "4e", 0.3342, 0.231, 0.1672], ["Sb", "4e", 0.124, 0.7421, 0.5721], ["Sb", "4e", 0.3846, 0.6596, 0.9467], ["S", "4e", 0.0976, 0.7225, 0.2754], ["S", "4e", 0.1209, 0.191, 0.0633], ["S", "4e", 0.2983, 0.7309, 0.1581], ["S", "4e", 0.3044, 0.2206, 0.4033], ["S", "4e", 0.4998, 0.0111, 0.6534]], "relaxed_in": "r²SCAN+rVV10", "starting_structure": "a measured one from the Crystallography Open Database"}, "values": {"host_band_gap_eV": 2.14, "stable_charges": [3, 2, 1, 0, -1], "further_charges_may_be_stable": true, "transition_levels": [{"charges": "+3/+2", "above_valence_band_eV": 0.28, "below_conduction_band_eV": 1.86}, {"charges": "+2/+1", "above_valence_band_eV": 1.18, "below_conduction_band_eV": 0.96}, {"charges": "+1/0", "above_valence_band_eV": 1.57, "below_conduction_band_eV": 0.57}, {"charges": "0/-1", "above_valence_band_eV": 1.81, "below_conduction_band_eV": 0.34}]}, "ground_state": {"method": "r²SCAN+rVV10", "program": "our DFT code", "energy_above_hull_meV_per_atom": 1, "magnetic_order": "none"}, "notes_on_the_results": {"notes": ["VASP then ran HSE06 on five of the defect's structures and on the perfect cell, with the atoms held. Those are the states that were stable in r²SCAN or might become so, and the hybrid hasn't tested any other charge. The valence-band top is the perfect cell's highest level, moved by r²SCAN's step from its k-point to the true top, and the gap of 2.1 eV is HSE06's by our DFT code. These values leave out spin–orbit coupling, which narrows the ground state's gap by 0.05 eV.", "As the Fermi level rises through the gap, the defect's charge goes from +3 to +2, then +1, then 0, then −1. (+3/+2) lies 0.28 eV above the valence-band top and 1.86 eV below the conduction-band bottom. (+2/+1) lies 1.18 eV above the valence-band top and 0.96 eV below the conduction-band bottom. (+1/0) lies 1.57 eV above the valence-band top and 0.57 eV below the conduction-band bottom. (0/−1) lies 1.81 eV above the valence-band top and 0.34 eV below the conduction-band bottom.", "Counting from the valence-band top, the study from r²SCAN+rVV10's energies, in the same gap, has (+3/+2) at 0.18 eV; (+2/+1) at 1.13 eV; (+1/0) at 1.38 eV; (0/−1) at 1.69 eV.", "At a charge of +3, it has 3 S at 2.44 to 2.67 Å, and one Sb atom has moved 1.3 Å away from it. At a charge of +2, with one unpaired electron and 69% of the atoms' spin on two Sb and one S, it has 2 S at 2.45 Å and 1 Sb at 2.91 Å, and one Sb atom has moved 1.4 Å away from it. At a charge of +1, it has 3 S at 2.47 to 2.87 Å. At a charge of 0, with one unpaired electron and 40% of the atoms' spin on one Sb, it has 2 S at 2.54 to 2.89 Å and 1 Sb at 2.97 Å, and one Sb atom has moved 0.7 Å away from it. At a charge of −1, it has 3 S at 2.71 to 3.05 Å, 2 Sb at 2.90 to 2.97 Å and 2 Ca at 3.22 to 3.26 Å.", "That near the valence-band top, and at so high a charge, (+3/+2) may not lie in the gap at all, given the error of the correction for the cell's size. The search stops at a charge of +3, though the defect has more electrons to lose. So a level may be missing where the Fermi level is low."], "on_the_method": {"known_error": "This sort of defect wasn't checked systematically, but donors' levels deeper than 0.1 eV were 0.3 eV from measured ones on average, and anion vacancies' 0.5 eV."}}, "run_times": {"this_property": ["Our DFT code, r²SCAN single point (36 atoms, 12 k-points): 28 s on 4 vCPUs (AMD EPYC).", "Our DFT code, r²SCAN single point (36 atoms, 48 k-points): 23 s on 16 vCPUs (AMD EPYC).", "Our DFT code, r²SCAN single point with band energies, 6 runs (36 atoms, 12 k-points): from 13 s (bands at 10 k-points) to 52 s (bands at 60 k-points) on 16 vCPUs (AMD EPYC), summing to 2.6 min.", "Our DFT code, HSE06 single point with band energies (36 atoms, 12 k-points, bands at 2 k-points): 3.6 min on 32 vCPUs (Intel Xeon).", "Our DFT code, r²SCAN single point with band energies (36 atoms, 30 k-points, bands at 4 k-points): 25 s on 16 vCPUs (Intel Xeon).", "Our DFT code, r²SCAN DFPT Γ-point phonons, permittivity and Born charges with their ground state (36 atoms, 18 k-points): 92 min on 16 vCPUs (Intel Xeon).", "pydefect, finite-size charge corrections, 26 runs: 2 to 3 s each on 4 vCPUs (AMD EPYC), summing to 59 s.", "Its runs, timed or not, include those on the perfect crystal, and the semilocal search for the defect's structures."]}}